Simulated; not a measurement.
{"step": "Zn(C2H5)* + MoOCl3* → Zn(C2H5)Cl* + MoOCl2*", "face": "Mo(110)", "about": "Part of a network of reactions for the thermal atomic layer deposition of Mo on itself. The slab was cut from the crystal at rev-vdW-DF2's lattice (a = 3.149 Å), and is 6.7 Å thick, with its lowest 50% of atoms held. In rev-vdW-DF2's tests of this slab with Cl, CO and an adatom, a finer k-mesh than the energies' moved an energy of adsorption by up to 0.03 eV (1.5%), a wider cell (where the site was the same) by 0.02 eV (0.8%), and more held layers by 0.02 eV (0.9%), where the percentages are of those energies' mean size. ", "method": "Plane-wave PAW DFT in our DFT code. rev-vdW-DF2 made the structures and vibrations, from starts that learned potentials proposed, and r²SCAN+rVV10, optB88-vdW and RPBE are single points on those structures. optB88-vdW is close kin to rev-vdW-DF2, so their agreement shows little, and RPBE has no dispersion, so it binds large fragments too weakly. A star marks what is adsorbed. Each fragment is alone in its cell on a clean face, where a film that grows is crowded and rough. Energies are electronic, with no zero-point energy unless they say so. The slab is Mo64, with its lowest 32 atoms held, in a cell of 1.12 nm² by 25 Å, with a dipole correction. Its k-mesh is 2×2 shifted for structures and 3×3 for energies, which are extrapolated from a Gaussian smearing of 0.2 eV. Each energy had a search for lower electronic states. rev-vdW-DF2's also tested for a magnet, and the other methods have spin only where it found one. Reactants and products are each at their lowest found, and apart, from runs that aren't among those timed here. For a metal complex that any cycle doses, a whole silane, H2, O2, O3 and N2O, that is only among the forms in which it lands from the gas.", "search": "The learned potential PET-MAD began 36 scans and 80 guesses with the bonds half made, and refined the lowest.", "known_errors": ["Against 9 binding energies of H, O and small molecules on Ru, Rh and Ir, derived from measurements, the mean absolute error was 0.33 eV (29% of the mean size) in rev-vdW-DF2, 0.49 (43%) in r²SCAN+rVV10, 0.33 (29%) in optB88-vdW and 0.29 (25%) in RPBE. In rev-vdW-DF2, all of them were too strong. RPBE's error is mostly that of NH₃ and two alkanes, which it binds too weakly or not at all. In rev-vdW-DF2, 7 differences between them of over 0.2 eV (0.61 on average) were 25% off, and 100% had the right sign. So rev-vdW-DF2 missed our pass mark (0.2 eV and 25%, with differences under 50% off and 85% right in sign). Trends between faces are barely tested. No measured case had a halogen, a precursor or a large ligand, or was on Mo or a compound.", "In all 26 whole reactions that were checked against tabulated enthalpies (of metal halides, carbonyls and RuO₄), all four methods put the way from the gaseous precursor to the film too far uphill, by a mean 1.6 to 1.9 eV a molecule (47% to 57% of the mean size). Their spread doesn't show this error, and how it's shared among the steps is unknown.", "A random 162 steps were searched again on PET-MAD alone, about three times as hard and from another seed. In rev-vdW-DF2 its top was over 0.1 eV lower (about 14% of a typical barrier) in 24, and that much higher in 11. Only 10 of the lower ones were converged saddles that lead to the products, and those were at most 0.5 eV lower.", "As a test of the program alone, VASP made r²SCAN+rVV10 single points on the same structures for 1099 steps of smaller fragments without spin. Its barriers differed from our DFT code's by a mean 0.004 eV (0.6% of their mean size), and by at most 0.03."], "outcome": "Its barrier is unknown, which doesn't show that the step is slow. The search with the potential found no path from these reactants to these products.", "notes": ["Zn(C2H5)Cl* has no energy, as it relaxed to Zn(C2H5)* + Cl*."], "run_times": ["a search for a fragment's poses with the learned potential PET-MAD (72 atoms): 398 s on 16 vCPUs (AMD EPYC).", "a search for a step's saddles with the learned potential PET-MAD (77 atoms): 2,015 s on 16 vCPUs (Intel Xeon)."]}